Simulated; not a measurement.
{"formula": "La3Ir2Si4", "space_group": "C2/m", "property": "relaxed structure and formation energy", "method": {"name": "r²SCAN", "program": "dft", "known_error": "On alloys and other crystals with few anions or none in our tests, it missed measured formation enthalpies by 0.05 eV per atom and volumes by 1.5% on average. Its competing phases and elements may have used any of our builds. Put on one zero, their energies agreed within 0.13 meV per atom in nine of ten, but about one magnetic run in fifty ended in another state."}, "notes": ["A learned potential took the relaxation's first steps, and DFT finished it. No distortion of lower symmetry was looked for, except any that an order of spins or orbitals brings, so the crystal may be unstable against one.", "The values with spin–orbit coupling rest on a further run, with no atom moved. All the others leave it out.", "The hull is built from a list of measured and predicted phases of these elements, in the same method. Most of those were relaxed by a learned potential and then loosely by DFT, which in a few left the potential's cell as it was.", "In our tests the cohesive energies of 22 transition metals missed by 0.4 eV per atom on average, and a compound carries its elements' errors in proportion.", "The states at the Fermi level are averaged over about 0.1 eV.", "A label such as La1 counts that element's sites, in the structure's order.", "The formation energy is relative to double hcp La, fcc Ir and diamond Si.", "Our list of phases has no other structure of this formula, so none was compared."], "values": {"formation_energy_eV_per_atom": -0.977, "energy_above_hull_meV_per_atom": 51, "cohesive_energy_eV_per_atom": 5.94, "band_gap_eV": 0.0, "states_at_fermi_level_per_eV_per_atom": 0.63, "unenhanced_sommerfeld_coefficient_mJ_per_K2_per_mol_of_atoms": 1.48, "density_g_per_cm3": 7.67, "volume_Å3_per_atom": 21.99, "magnetic_order": "none", "formation_energy_with_spin_orbit_eV_per_atom": -0.974, "band_gap_with_spin_orbit_eV": 0.0, "states_at_fermi_level_with_spin_orbit_per_eV_per_atom": 0.6, "dimensions_of_bonding": 3, "is_polar": false, "nearest_neighbours_Å": {"Ir–Si": 2.36, "La–Si": 3.17, "La–Ir": 3.18}, "neighbours": {"La1": "4 Ir at 3.18 Å and 8 Si (2 at 3.21 and 6 at 3.32 Å)", "La2": "8 Si at 3.17 to 3.45 Å and 4 Ir (1 at 3.24, 1 at 3.31 and 2 at 3.32 Å)", "Ir": "3 Si (2 at 2.36 and 1 at 2.39 Å) and 6 La at 3.18 to 3.32 Å", "Si1": "2 Ir at 2.36 Å, 1 Si at 2.44 Å and 6 La at 3.21 to 3.37 Å", "Si2": "1 Ir at 2.39 Å, 2 Si at 2.45 Å and 6 La (2 at 3.17, 3 at 3.32 and 1 at 3.45 Å)"}, "lowest_mixture_of_other_formulas": [{"formula": "La2IrSi3", "space_group": "P6/mmm", "share_of_atoms": 0.667, "formation_energy_eV_per_atom": -0.992, "structure_is_by_analogy": true}, {"formula": "LaIrSi", "space_group": "P2_13", "share_of_atoms": 0.333, "formation_energy_eV_per_atom": -1.099, "structure_is_from": "the Materials Project"}], "energy_above_that_mixture_meV_per_atom": 51}, "structure": {"cell": {"a": 11.668, "b": 4.05, "c": 8.469, "beta": 98.49}, "sites": [["La", "2a", 0, 0, 0], ["La", "4i", 0.333, 0, 0.3409], ["Ir", "4i", 0.3947, 0, 0.7269], ["Si", "4i", 0.0503, 0, 0.3835], ["Si", "4i", 0.2728, 0, 0.9297]], "relaxed_in": "r²SCAN", "before_relaxation": {"source": "a calculated one from the Alexandria database", "space_group": "C2/m", "cell": {"a": 11.592, "b": 4.086, "c": 8.439, "beta": 99.37}, "sites": [["La", "2a", 0, 0, 0], ["La", "4i", 0.3315, 0, 0.3409], ["Ir", "4i", 0.3945, 0, 0.7264], ["Si", "4i", 0.0483, 0, 0.3834], ["Si", "4i", 0.272, 0, 0.9309]]}}, "notes_on_the_results": {"notes": ["The relaxed crystal is itself among the listed phases, one from Alexandria.", "No lower state came from starting with parallel or opposed spins."]}, "run_times": {"relaxation_and_ground_state": ["The learned potential PET-MAD, first guess at the structure, which DFT may not use (9 atoms): 9 s on 4 vCPUs (AMD EPYC).", "r²SCAN single point, 4 runs (9 atoms): from 12 s (200 k-points, light settings) to 16 s (240 k-points, light settings) on 4 vCPUs (AMD EPYC), summing to 57 s.", "r²SCAN single point, 9 runs: from 9 s (9 atoms, 200 k-points, spin-polarised, light settings) to 27 s (18 atoms, 120 k-points, spin-polarised, light settings) on 16 vCPUs (AMD EPYC), summing to 2.1 min.", "r²SCAN relaxation, 2 runs (9 atoms): 13 s (200 k-points, 6 steps) and 18 s (480 k-points, 4 steps) on 16 vCPUs (AMD EPYC).", "r²SCAN single point with band energies (9 atoms, 240 k-points, bands at 347 k-points): 14 s on 16 vCPUs (AMD EPYC).", "r²SCAN single point with density of states (9 atoms, 108 k-points, 864-point k-mesh for the density of states): 10 s on 16 vCPUs (AMD EPYC).", "r²SCAN+SOC single point with density of states (9 atoms, 108 k-points, 864-point k-mesh for the density of states): 39 s on 16 vCPUs (AMD EPYC).", "Together these used 64 vCPU-minutes."]}}